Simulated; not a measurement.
{"formula": "Sr2Cu2In", "space_group": "Cmmm", "property": "plasma frequency and Fermi velocity", "method": {"name": "r²SCAN", "program": "The DFT code and BoltzTraP2 26.3.1", "known_error": "In our tests on 28 metals, its plasma frequencies missed the measured ones by 13% in the median and were mostly too high, most of all in the magnets Fe and FeSn, at 1.7 and 2.6 times the measured."}, "notes": ["BoltzTraP2 interpolated the bands from 678 irreducible k-points. The sums over the Fermi surface are at 300 K, without spin–orbit coupling. The plasma frequency is Drude's, unscreened. All electrons are taken to have one mean free path λ, which isn't calculated. Correlations that make electrons heavier are left out."], "values": {"plasma_frequency_eV": 4.67, "rms_fermi_velocity_1e5_m_per_s": 5.98, "resistivity_times_mean_free_path_1e-16_ohm_m2": 15.0, "lowest_plasma_frequency_eV": 4.09, "highest_plasma_frequency_eV": 4.95, "resistivity_times_mean_free_path_along_best_axis_1e-16_ohm_m2": 13.1, "resistivity_times_mean_free_path_along_worst_axis_1e-16_ohm_m2": 18.2}, "structure": {"cell": {"a": 4.174, "b": 14.755, "c": 4.233}, "sites": [["Sr", "4i", 0, 0.1299, 0], ["Cu", "4j", 0, 0.2955, 0.5], ["In", "2c", 0.5, 0, 0.5]], "relaxed_in": "r²SCAN", "starting_structure": "a calculated one from the Alexandria database"}, "ground_state": {"method": "r²SCAN", "program": "dft", "energy_above_hull_meV_per_atom": 66, "magnetic_order": "none"}, "notes_on_the_results": {"notes": ["The plasma frequency is 4.95 eV along a, 4.91 along c and 4.09 along b, with a root mean square of 4.67. On their own k-mesh, these sums have 0.61 states per eV and atom at the Fermi level.", "The resistivity times λ is 13.1 × 10⁻¹⁶ Ω m² along a, 14.5 along c and 18.2 along b, with a harmonic mean of 15.0.", "The remaining notes are on the crystal's structure and ground state.", "Another structure of this formula, one from Alexandria in space group Immm, lies 13 meV per atom below the crystal."]}, "run_times": {"this_property": ["r²SCAN single point with band energies, 2 runs (5 atoms, 336 k-points): 12 s (bands at 116 k-points) and 18 s (bands at 302 k-points) on 4 vCPUs (AMD EPYC).", "r²SCAN single point with band energies, 3 runs (5 atoms, 336 k-points): from 8 s (bands at 320 k-points) to 11 s (bands at 678 k-points) on 16 vCPUs, summing to 28 s.", "BoltzTraP2, band interpolation and Boltzmann transport, 3 runs (5 atoms, 5 bands): from 13 s (678 irreducible k-points) to 22 s (302 irreducible k-points) on 4 vCPUs (AMD EPYC), summing to 53 s.", "Together these used 13 vCPU-minutes."]}}